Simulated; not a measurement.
{"formula": "Sc5IrAg4", "space_group": "P4/mmm", "property": "plasma frequency and Fermi velocity", "method": {"name": "r²SCAN", "program": "The DFT code and BoltzTraP2 26.3.1", "known_error": "In our tests on 28 metals, its plasma frequencies missed the measured ones by 13% in the median and were mostly too high, most of all in the magnets Fe and FeSn, at 1.7 and 2.6 times the measured."}, "notes": ["BoltzTraP2 interpolated the bands from 720 irreducible k-points. The sums over the Fermi surface are at 300 K, without spin–orbit coupling. The plasma frequency is Drude's, unscreened. All electrons are taken to have one mean free path λ, which isn't calculated. Correlations that make electrons heavier are left out."], "structure": {"cell": {"a": 3.329, "c": 17.315}, "sites": [["Sc", "1a", 0, 0, 0], ["Sc", "2g", 0, 0, 0.2048], ["Sc", "2g", 0, 0, 0.4109], ["Ir", "1d", 0.5, 0.5, 0.5], ["Ag", "2h", 0.5, 0.5, 0.1013], ["Ag", "2h", 0.5, 0.5, 0.3067]], "relaxed_in": "r²SCAN", "starting_structure": "a calculated one from the Alexandria database"}, "values": {"plasma_frequency_eV": 4.77, "rms_fermi_velocity_1e5_m_per_s": 4.88, "resistivity_times_mean_free_path_1e-16_ohm_m2": 11.1, "lowest_plasma_frequency_eV": 4.22, "highest_plasma_frequency_eV": 5.02, "resistivity_times_mean_free_path_along_best_axis_1e-16_ohm_m2": 10.2, "resistivity_times_mean_free_path_along_worst_axis_1e-16_ohm_m2": 13.6}, "ground_state": {"method": "r²SCAN", "program": "dft", "energy_above_hull_meV_per_atom": 26, "magnetic_order": "none"}, "notes_on_the_results": {"notes": ["The plasma frequency is 5.02 eV in the ab plane and 4.22 along c, with a root mean square of 4.77. On their own k-mesh, these sums have 0.70 states per eV and atom at the Fermi level.", "The resistivity times λ is 10.2 × 10⁻¹⁶ Ω m² in the ab plane and 13.6 along c, with a harmonic mean of 11.1."]}, "run_times": {"this_property": ["r²SCAN single point with band energies (10 atoms, 288 k-points, bands at 56 k-points): 21 s on 4 vCPUs (AMD EPYC).", "r²SCAN single point with band energies, 6 runs (10 atoms, 288 k-points): from 9 s (bands at 128 k-points) to 27 s (bands at 720 k-points) on 16 vCPUs (AMD EPYC), summing to 2.0 min.", "BoltzTraP2, band interpolation and Boltzmann transport, 4 runs (10 atoms, 10 bands): from 7 s (56 irreducible k-points) to 13 s (720 irreducible k-points) on 4 vCPUs (Intel Xeon), summing to 40 s.", "Together these used 36 vCPU-minutes."]}}